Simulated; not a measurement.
{"molecule": "Mo(NtBu)Br", "what": "How bromo(tert-butylimido)molybdenum ionises, takes up an electron and breaks into ions, in the gas", "formula": "C4H9BrMoN", "ligands": {"NtBu": "tert-butylimido"}, "about": "Each species is calculated as one molecule in vacuum, in its lowest form found. Molecules are chosen to fill series, and some have never been made.", "series": ["The ions of M(NtBu)Br, in the gas", "The ions of Mo(NtBu)X, in the gas", "The ions of Mo(NtBu)ₙBr, in the gas", "The ions of Mo(NtBu)Brₙ, in the gas", "Ions by the loss of NtBu from M(NtBu)Br, in the gas", "Ions by the loss of NtBu from Mo(NtBu)X, in the gas", "Ions by the loss of NtBu from Mo(NtBu)Brₙ, in the gas", "Ions by the loss of Br from M(NtBu)Br, in the gas", "Ions by the loss of X from Mo(NtBu)X, in the gas", "Ions by the loss of Br from Mo(NtBu)ₙBr, in the gas"], "method": {"program": "PySCF 2.15.1, with density fitting. Our own code converges most of its orbitals, by direct minimisation, moves the atoms, and does some of its sums in a faster order.", "structures": "Relaxed in ωB97X-D3(BJ) and def2-TZVP (def2-SVP on C and H past 12 atoms), with core potentials beyond Kr, and with diffuse s and p functions for an anion. Differences of its forces gave the harmonic vibrations. Hirshfeld's charges and spins rest on spherical, spin-restricted Hartree–Fock atoms in their ground configurations, with fractional fillings.", "search": "A neutral's shapes, conformers and spins were searched with the learned potential OrbMol-v2, and then with DFT. Each ion was relaxed in its likely spins, first in def2-SVP, from the neutral's structure, from forms that the potential proposed and, with up to 8 atoms, from stretched and bent ones. It's the lowest form that any start reached, even if its bonds changed. Other isomers weren't searched for, and may lie lower.", "energies": "Differences of single points on those structures, with all electrons and scalar relativity (X2C), in x2c-TZVPPall with diffuse s, p and d functions (on H, x2c-TZVPall with a diffuse s). Each electronic state is the lowest found in ωB97X-D3(BJ), and the other methods start from it. Open shells are unrestricted, and so is a singlet where that was found to lower it. The main method is ωB97M-V, whose VV10 term is added after convergence, and B2GP-PLYP is a double hybrid. Each species has the spin that is lowest in ωB97M-V, unless all three other functionals put another lower. PBE0, and r²SCAN more so, tend to spread a hole or an extra electron too widely, which makes such ions too stable. An anion counts only if it holds its electron, in ωB97M-V and at its own structure, since the energy of one that doesn't depends on the basis.", "CCSD(T)": "On BHandHLYP's determinant of the same state, in x2c-QZVPPall with diffuse s to f functions (on H, x2c-TZVPPall with diffuse s and p). The empty orbitals are cut to the natural ones with fillings over about 10⁻⁴, and MP2 adds the rest. The valence is correlated, with the outer core of groups 1 to 12 and the filled d shell of groups 13 and 14. It isn't extrapolated to a complete basis.", "shared_terms": "Every method's value includes the same spin–orbit shift, from two-component X2C with Boettger's screening, in a split-valence basis, with 30% exact and 70% non-collinear Slater exchange, whose spin part is scaled where a transition metal's spin would otherwise change. In tests that scaling itself lowered a state by up to 0.14 eV (2% of an ionisation energy), and which states had it isn't recorded. The shift can also miss much of a degenerate level's lowering, which matters most in small radicals of heavy metals. Adiabatic values and thresholds are for 0 K, with the same unscaled zero-point energies. Vertical ones have none. An affinity is positive where the anion lies below the neutral.", "neutrals_whose_search_was_refined_in_PBE0-D3(BJ)_in_dft": ["MoBr"]}, "checks_against_measurements": ["On 24 measured vertical ionisation energies of transition metals' compounds (d⁰ and d¹⁰ halides and oxides, metallocenes and two carbonyls), ωB97M-V is off by a mean of 0.22 eV (2.3%), which passes the limit of 5% that was set beforehand, as do its trends. It had no case like this one, so this counts as unchecked.", "On 23 measured adiabatic ionisation energies of transition metals' compounds (small oxides, carbonyls, Cp compounds and three monofluorides), ωB97M-V is off by a mean of 0.22 eV (2.9%), which passes the limit of 5% that was set beforehand, as do its trends. It had no case like this one, so this counts as unchecked.", "On 36 measured adiabatic electron affinities of transition metals' compounds (mostly oxides and carbonyls, with only two halides), ωB97M-V is off by a mean of 0.20 eV (9.8%), which passes the limit of 12% that was set beforehand, as do its trends. It had no case like this one, so this counts as unchecked.", "On 14 measured vertical detachment energies (two thirds of them of metal halides' closed-shell anions), ωB97M-V is off by a mean of 0.13 eV (2.7%), but that is too few to judge. It gave no value for 1 more. Its mean signed error is -2.0%, and its largest is 0.22 eV. Its differences between related molecules are 17% off, and 5 of the 5 that are clearly not zero have the right sign. The other methods' mean errors are PBE0-D3(BJ) 11.1% on 14, r²SCAN-D4 15.0% on 14, B2GP-PLYP-D3(BJ) 5.4% on 14, CCSD(T) 1.2% on 14.", "On 16 measured thresholds of dissociative ionisation (of halomethanes, three hydrides and three carbonyls), ωB97M-V is off by a mean of 0.25 eV (2.1%), which passes the limit of 3% that was set beforehand, as do its trends. It had no case like this one, so this counts as unchecked.", "Vertical affinities and the other thresholds have no check of their own."], "check_of_the_search": "120 of these molecules, of up to 25 atoms, were drawn at random and calculated again from other starts, with twice the search. Of 63 main-group ones, 59 kept their ionisation energies and adiabatic affinity within 0.05 eV (about 0.5% of an ionisation energy), and in 1 a value changed by over 0.2 eV or only one search found the ion. Of 57 with a transition metal, 54 kept their ionisation energies and adiabatic affinity within 0.05 eV (about 0.5% of an ionisation energy), and in none a value changed by over 0.2 eV or only one search found the ion.", "check_in_a_second_code": "Psi4 1.11 repeated ωB97M-V's single points for 56 small molecules drawn at random, from its own first guess and with no search for the electronic state. Of 99 adiabatic ionisation energies and affinities, 88 agree within 0.02 eV (about 0.2% of an ionisation energy, or 1% of an affinity), and 9 differ by over 0.1 eV. In 8 of those Psi4's total energies are the higher, as they would be if it stopped in a higher state. The median difference is 0.3 meV. ", "doubts": ["Some of these results are doubtful; see the notes after them."], "ionisation": {"vertical_ionisation_energy": {"eV": {"ωB97M-V": 7.74, "PBE0-D3(BJ)": 7.76, "r²SCAN-D4": 7.83, "B2GP-PLYP-D3(BJ)": 7.9, "CCSD(T)": 7.87}, "agreement": "They agree on its sign, and span 0.16 eV (2% of ωB97M-V's).", "of_which_eV": {"spin–orbit": -0.01}}, "adiabatic_ionisation_energy": {"eV": {"ωB97M-V": 7.26, "PBE0-D3(BJ)": 7.23, "r²SCAN-D4": 7.21, "B2GP-PLYP-D3(BJ)": 7.22, "CCSD(T)": 7.32}, "agreement": "They agree on its sign, and span 0.11 eV (2% of ωB97M-V's).", "of_which_eV": {"zero-point": 0.01, "spin–orbit": 0.0}}, "the_ion's_relaxation_from_the_neutral's_structure_in_ωB97M-V_eV": -0.49, "the_orbital_that_is_emptied_in_ωB97M-V": {"percent_on": {"Mo 4d": 42, "Mo 5s": 42, "N 2p": 7, "beyond the free atoms' filled and partly filled shells": 5}, "rms_radius_Å": 1.7, "without_that_electron_it_is_a": "triplet"}}, "attachment": {"vertical_electron_affinity": {"eV": {"ωB97M-V": 1.31, "PBE0-D3(BJ)": 0.96, "r²SCAN-D4": 0.86, "B2GP-PLYP-D3(BJ)": 1.26, "CCSD(T)": 1.25}, "agreement": "They agree on its sign, and span 0.45 eV (34% of ωB97M-V's).", "of_which_eV": {"spin–orbit": 0.0}}, "adiabatic_electron_affinity": {"eV": {"ωB97M-V": 1.42, "PBE0-D3(BJ)": 1.05, "r²SCAN-D4": 0.93, "B2GP-PLYP-D3(BJ)": 1.37, "CCSD(T)": 1.38}, "agreement": "They agree on its sign, and span 0.49 eV (35% of ωB97M-V's).", "of_which_eV": {"zero-point": 0.02, "spin–orbit": 0.0}}, "anion's_vertical_detachment_energy": {"eV": {"ωB97M-V": 1.45, "PBE0-D3(BJ)": 1.06, "r²SCAN-D4": 0.94, "B2GP-PLYP-D3(BJ)": 1.42, "CCSD(T)": 1.36}, "agreement": "They agree on its sign, and span 0.51 eV (35% of ωB97M-V's).", "of_which_eV": {"spin–orbit": 0.0}}, "the_ion's_relaxation_from_the_neutral's_structure_in_ωB97M-V_eV": -0.09, "the_extra_electron's_orbital_in_the_relaxed_anion_in_ωB97M-V": {"percent_on": {"Mo 5s": 58, "Mo 4d": 37}, "rms_radius_Å": 2.1, "without_that_electron_it_is_a": "quartet"}}, "breaking": {"a_threshold_is": "The least energy that an electron has to bring, for two parts at rest in their lowest forms. An ion can appear later than that, since no barrier or rate of breaking is calculated, and attachment happens only at the molecule's resonances, which aren't calculated either. A negative threshold means that the step gives out energy. To break a bond into neutrals or an ion pair, an electron usually has to excite the molecule first, which can take several eV more than the energy given. Only the breaks that are listed were calculated, and another, such as one within a ligand or the loss of H2 or HX, may need less.", "breaks": [{"parts": [{"species": "MoBr", "name": "molybdenum monobromide", "spins": {"MoBr": "sextet", "MoBr⁺": "quintet", "MoBr⁻": "septet"}, "in_ωB97M-V_eV": {"adiabatic ionisation energy": 7.95, "adiabatic electron affinity": 1.24}}, {"species": "NtBu", "name": "tert-butylnitrene", "spins": {"NtBu": "triplet", "NtBu⁺": "doublet", "NtBu⁻": "doublet"}, "in_ωB97M-V_eV": {"adiabatic ionisation energy, to NtBu⁺ (rearranged)": 6.0, "adiabatic electron affinity": 0.28}, "notes": ["NtBu⁺ has 1 stretched or broken C–C bond (2.60 Å) and 1 new C–N contact at a bonding distance (1.42 Å)."]}], "thresholds": [{"bond dissociation energy at 0 K": "Mo(NtBu)Br → MoBr + NtBu", "eV": {"ωB97M-V": 4.44, "PBE0-D3(BJ)": 4.44, "r²SCAN-D4": 4.52, "B2GP-PLYP-D3(BJ)": 4.89, "CCSD(T)": 4.94}, "agreement": "They agree on its sign, and span 0.50 eV (11% of ωB97M-V's).", "of_which_eV": {"zero-point": -0.11, "spin–orbit": 0.0}}, {"dissociative ionisation": "e⁻ + Mo(NtBu)Br → MoBr⁺ + NtBu + 2 e⁻", "eV": {"ωB97M-V": 12.39, "PBE0-D3(BJ)": 12.52, "r²SCAN-D4": 12.76, "B2GP-PLYP-D3(BJ)": 12.87, "CCSD(T)": 13.04}, "agreement": "They agree on its sign, and span 0.65 eV (5% of ωB97M-V's).", "of_which_eV": {"zero-point": -0.1, "spin–orbit": -0.1}, "dissociation_energy_of_Mo(NtBu)Br⁺_into_these_in_ωB97M-V_eV": 5.13}, {"dissociative ionisation": "e⁻ + Mo(NtBu)Br → MoBr + NtBu⁺ (rearranged) + 2 e⁻", "eV": {"ωB97M-V": 10.44, "PBE0-D3(BJ)": 10.36, "r²SCAN-D4": 10.42, "B2GP-PLYP-D3(BJ)": 10.89, "CCSD(T)": 11.08}, "agreement": "They agree on its sign, and span 0.72 eV (7% of ωB97M-V's).", "of_which_eV": {"zero-point": -0.1, "spin–orbit": 0.0}, "dissociation_energy_of_Mo(NtBu)Br⁺_into_these_in_ωB97M-V_eV": 3.18}, {"dissociative attachment": "e⁻ + Mo(NtBu)Br → MoBr⁻ + NtBu", "eV": {"ωB97M-V": 3.2, "PBE0-D3(BJ)": 3.17, "r²SCAN-D4": 3.22, "B2GP-PLYP-D3(BJ)": 3.69, "CCSD(T)": 3.57}, "agreement": "They agree on its sign, and span 0.52 eV (16% of ωB97M-V's).", "of_which_eV": {"zero-point": -0.11, "spin–orbit": 0.01}, "dissociation_energy_of_Mo(NtBu)Br⁻_into_these_in_ωB97M-V_eV": 4.61}, {"dissociative attachment": "e⁻ + Mo(NtBu)Br → MoBr + NtBu⁻", "eV": {"ωB97M-V": 4.16, "PBE0-D3(BJ)": 4.24, "r²SCAN-D4": 4.23, "B2GP-PLYP-D3(BJ)": 4.65, "CCSD(T)": 4.61}, "agreement": "They agree on its sign, and span 0.49 eV (12% of ωB97M-V's).", "of_which_eV": {"zero-point": -0.19, "spin–orbit": 0.0}, "dissociation_energy_of_Mo(NtBu)Br⁻_into_these_in_ωB97M-V_eV": 5.58}, {"ion pair": "e⁻ + Mo(NtBu)Br → MoBr⁻ + NtBu⁺ (rearranged) + e⁻", "eV": {"ωB97M-V": 9.2, "PBE0-D3(BJ)": 9.1, "r²SCAN-D4": 9.12, "B2GP-PLYP-D3(BJ)": 9.7, "CCSD(T)": 9.72}, "agreement": "They agree on its sign, and span 0.62 eV (7% of ωB97M-V's).", "of_which_eV": {"zero-point": -0.11, "spin–orbit": 0.01}}]}, {"parts": [{"species": "Mo(NtBu)", "name": "(tert-butylimido)molybdenum", "spins": {"Mo(NtBu)": "triplet", "Mo(NtBu)⁺": "quartet", "Mo(NtBu)⁻": "quartet"}, "in_ωB97M-V_eV": {"adiabatic ionisation energy": 5.99, "adiabatic electron affinity": 0.8}}, {"species": "Br", "name": "bromine atom", "spins": {"Br": "doublet", "Br⁺": "triplet", "Br⁻": "singlet"}, "in_ωB97M-V_eV": {"adiabatic ionisation energy": 11.71, "adiabatic electron affinity": 3.23}}], "thresholds": [{"bond dissociation energy at 0 K": "Mo(NtBu)Br → Mo(NtBu) + Br", "eV": {"ωB97M-V": 4.31, "PBE0-D3(BJ)": 4.67, "r²SCAN-D4": 4.87, "B2GP-PLYP-D3(BJ)": 4.48, "CCSD(T)": 4.34}, "agreement": "They agree on its sign, and span 0.56 eV (13% of ωB97M-V's).", "of_which_eV": {"zero-point": -0.02, "spin–orbit": -0.16}}, {"dissociative ionisation": "e⁻ + Mo(NtBu)Br → Mo(NtBu)⁺ + Br + 2 e⁻", "eV": {"ωB97M-V": 10.3, "PBE0-D3(BJ)": 10.33, "r²SCAN-D4": 10.39, "B2GP-PLYP-D3(BJ)": 10.48, "CCSD(T)": 10.38}, "agreement": "They agree on its sign, and span 0.18 eV (2% of ωB97M-V's).", "of_which_eV": {"zero-point": -0.03, "spin–orbit": -0.15}, "dissociation_energy_of_Mo(NtBu)Br⁺_into_these_in_ωB97M-V_eV": 3.04}, {"dissociative ionisation": "e⁻ + Mo(NtBu)Br → Mo(NtBu) + Br⁺ + 2 e⁻", "eV": {"ωB97M-V": 16.02, "PBE0-D3(BJ)": 16.42, "r²SCAN-D4": 16.68, "B2GP-PLYP-D3(BJ)": 16.15, "CCSD(T)": 16.02}, "agreement": "They agree on its sign, and span 0.66 eV (4% of ωB97M-V's).", "of_which_eV": {"zero-point": -0.02, "spin–orbit": -0.21}, "dissociation_energy_of_Mo(NtBu)Br⁺_into_these_in_ωB97M-V_eV": 8.76}, {"dissociative attachment": "e⁻ + Mo(NtBu)Br → Mo(NtBu)⁻ + Br", "eV": {"ωB97M-V": 3.52, "PBE0-D3(BJ)": 3.81, "r²SCAN-D4": 3.85, "B2GP-PLYP-D3(BJ)": 3.86, "CCSD(T)": 3.57}, "agreement": "They agree on its sign, and span 0.34 eV (10% of ωB97M-V's).", "of_which_eV": {"zero-point": -0.07, "spin–orbit": -0.16}, "dissociation_energy_of_Mo(NtBu)Br⁻_into_these_in_ωB97M-V_eV": 4.93}, {"dissociative attachment": "e⁻ + Mo(NtBu)Br → Mo(NtBu) + Br⁻", "eV": {"ωB97M-V": 1.08, "PBE0-D3(BJ)": 1.41, "r²SCAN-D4": 1.54, "B2GP-PLYP-D3(BJ)": 1.24, "CCSD(T)": 1.08}, "agreement": "They agree on its sign, and span 0.46 eV (43% of ωB97M-V's).", "of_which_eV": {"zero-point": -0.02, "spin–orbit": -0.01}, "dissociation_energy_of_Mo(NtBu)Br⁻_into_these_in_ωB97M-V_eV": 2.5}, {"ion pair": "e⁻ + Mo(NtBu)Br → Mo(NtBu)⁺ + Br⁻ + e⁻", "eV": {"ωB97M-V": 7.07, "PBE0-D3(BJ)": 7.07, "r²SCAN-D4": 7.06, "B2GP-PLYP-D3(BJ)": 7.25, "CCSD(T)": 7.12}, "agreement": "They agree on its sign, and span 0.19 eV (3% of ωB97M-V's).", "of_which_eV": {"zero-point": -0.03, "spin–orbit": 0.01}}]}], "notes": ["In ωB97M-V the lowest dissociative ionisation here is e⁻ + Mo(NtBu)Br → Mo(NtBu)⁺ + Br + 2 e⁻, at 10.30 eV. It's the lowest in the other methods too.", "In ωB97M-V the lowest dissociative attachment here is e⁻ + Mo(NtBu)Br → Mo(NtBu) + Br⁻, at 1.08 eV. It's the lowest in the other methods too."]}, "structures": [{"species": "Mo(NtBu)Br", "spin": "quartet", "⟨S²⟩_in_ωB97M-V": 3.81, "spins_relaxed": ["doublet", "quartet"], "starts_relaxed": {"by the learned potential": 66, "by DFT": 3}, "in_ωB97X-D3(BJ)": {"parts": [{"part": "Mo", "count": 1, "Hirshfeld_charge_e": 0.46, "Hirshfeld_spin": 3.04}, {"part": "NtBu", "count": 1, "distances_Å": {"Mo–N": 1.712}, "Hirshfeld_charge_e": -0.16, "Hirshfeld_spin": -0.1}, {"part": "Br", "count": 1, "distances_Å": {"Mo–Br": 2.465}, "Hirshfeld_charge_e": -0.3, "Hirshfeld_spin": 0.07}], "angles_degrees": {"Br–Mo–N": [148]}, "zero_point_energy_eV": 3.479, "atoms_Å": "Mo 0.000 0.000 0.000; C -0.437 3.988 0.059; C -0.923 2.857 -0.856; C -2.448 2.902 -1.013; C -0.231 2.926 -2.224; N -0.578 1.596 -0.227; H -0.688 4.968 -0.379; H -0.912 3.915 1.049; H 0.654 3.935 0.193; H -2.940 2.815 -0.032; H -2.795 2.074 -1.650; H -2.757 3.852 -1.477; H 0.861 2.860 -2.107; H -0.562 2.095 -2.865; H -0.471 3.874 -2.730; Br 1.039 -2.010 -0.979"}}, {"species": "Mo(NtBu)Br⁺", "spin": "triplet", "⟨S²⟩_in_ωB97M-V": 2.04, "spins_relaxed": ["singlet", "triplet", "quintet"], "electronic_energies_of_other_low_spins_over_this_one_eV": {"singlet": {"ωB97M-V": 0.36, "PBE0-D3(BJ)": 0.36, "r²SCAN-D4": 0.26, "B2GP-PLYP-D3(BJ)": 0.04, "note": "This is a mixture of spins (⟨S²⟩ is 1.00 in ωB97M-V), so the pure singlet's gap may differ much. It's probably about twice as large."}}, "starts_relaxed": {"by the learned potential": 52, "by DFT": 7}, "in_ωB97X-D3(BJ)": {"parts": [{"part": "Mo", "count": 1, "Hirshfeld_charge_e": 0.89, "Hirshfeld_spin": 2.05}, {"part": "NtBu", "count": 1, "distances_Å": {"Mo–N": 1.655}, "Hirshfeld_charge_e": 0.17, "Hirshfeld_spin": -0.16}, {"part": "Br", "count": 1, "distances_Å": {"Mo–Br": 2.353}, "Hirshfeld_charge_e": -0.06, "Hirshfeld_spin": 0.11}], "angles_degrees": {"Br–Mo–N": [108]}, "zero_point_energy_eV": 3.486, "atoms_Å": "Mo 0.000 0.000 0.000; C -0.215 3.885 -0.239; C -0.763 2.787 -1.157; C -2.285 2.876 -1.316; C -0.043 2.753 -2.509; N -0.480 1.503 -0.499; H -0.409 4.863 -0.704; H -0.710 3.868 0.744; H 0.872 3.780 -0.101; H -2.790 2.854 -0.339; H -2.667 2.055 -1.941; H -2.533 3.827 -1.809; H 1.043 2.640 -2.377; H -0.416 1.930 -3.136; H -0.232 3.702 -3.033; Br 1.361 -0.906 -1.692"}}, {"species": "Mo(NtBu)Br⁻", "spin": "triplet", "⟨S²⟩_in_ωB97M-V": 2.05, "spins_relaxed": ["singlet", "triplet", "quintet"], "electronic_energies_of_other_low_spins_over_this_one_eV": {"singlet": {"ωB97M-V": 0.43, "PBE0-D3(BJ)": 0.29, "r²SCAN-D4": 0.04, "B2GP-PLYP-D3(BJ)": 0.26, "note": "This is a mixture of spins (⟨S²⟩ is 1.00 in ωB97M-V), so the pure singlet's gap may differ much. It's probably about twice as large."}}, "starts_relaxed": {"by the learned potential": 52, "by DFT": 7}, "in_ωB97X-D3(BJ)": {"parts": [{"part": "Mo", "count": 1, "Hirshfeld_charge_e": -0.06, "Hirshfeld_spin": 2.13}, {"part": "NtBu", "count": 1, "distances_Å": {"Mo–N": 1.728}, "Hirshfeld_charge_e": -0.48, "Hirshfeld_spin": -0.14}, {"part": "Br", "count": 1, "distances_Å": {"Mo–Br": 2.539}, "Hirshfeld_charge_e": -0.46, "Hirshfeld_spin": 0.01}], "angles_degrees": {"Br–Mo–N": [175]}, "zero_point_energy_eV": 3.457, "atoms_Å": "Mo 0.000 0.000 0.000; C -0.798 3.551 1.600; C 0.150 3.129 0.469; C -0.265 3.797 -0.850; C 1.597 3.503 0.822; N 0.069 1.698 0.309; H -0.514 3.042 2.535; H -1.829 3.249 1.355; H -0.772 4.643 1.763; H -1.292 3.496 -1.113; H -0.219 4.898 -0.776; H 0.400 3.463 -1.662; H 2.275 3.167 0.021; H 1.711 4.594 0.956; H 1.899 2.994 1.751; Br -0.048 -2.444 -0.686"}}], "notes_on_the_results": {"doubts": ["ωB97M-V is 0.64 eV from CCSD(T) for e⁻ + Mo(NtBu)Br → MoBr⁺ + NtBu + 2 e⁻ (and over 0.35 eV for 5 more thresholds), so the main value is unsure.", "CCSD(T) is unsure, since its triples move it by 0.66 eV for Mo(NtBu)Br → MoBr + NtBu (and over 0.6 eV for 2 more thresholds).", "In the reference determinant of B2GP-PLYP-D3(BJ), Mo(NtBu)Br⁺ is a mixture of spins (⟨S²⟩ is 2.29, against 2.00 for a pure triplet), which makes B2GP-PLYP-D3(BJ) less sure.", "In the reference determinant of B2GP-PLYP-D3(BJ), Mo(NtBu)Br⁻ is a mixture of spins (⟨S²⟩ is 2.18, against 2.00 for a pure triplet), which makes B2GP-PLYP-D3(BJ) less sure.", "The methods disagree on the spin of Mo(NtBu): the quintet is lower in PBE0-D3(BJ) and r²SCAN-D4, by up to 0.35 eV. The relaxed Mo(NtBu) is taken as the triplet in every method.", "In the reference determinant of CCSD(T), Mo(NtBu) is a mixture of spins (⟨S²⟩ is 2.23, against 2.00 for a pure triplet), which makes CCSD(T) and B2GP-PLYP-D3(BJ) less sure.", "In the reference determinant of B2GP-PLYP-D3(BJ), Mo(NtBu)⁺ is a mixture of spins (⟨S²⟩ is 4.16, against 3.75 for a pure quartet), which makes B2GP-PLYP-D3(BJ) less sure.", "In the reference determinant of B2GP-PLYP-D3(BJ), Mo(NtBu)⁻ is a mixture of spins (⟨S²⟩ is 4.26, against 3.75 for a pure quartet), which makes B2GP-PLYP-D3(BJ) less sure.", "In the reference determinant of CCSD(T), Mo(NtBu)Br⁺ at the neutral's structure is a mixture of spins (⟨S²⟩ is 2.17, against 2.00 for a pure triplet), which makes CCSD(T) and B2GP-PLYP-D3(BJ) less sure.", "In the reference determinant of B2GP-PLYP-D3(BJ), Mo(NtBu)Br⁻ at the neutral's structure is a mixture of spins (⟨S²⟩ is 2.18, against 2.00 for a pure triplet), which makes B2GP-PLYP-D3(BJ) less sure."]}, "run_times": ["search over shapes, conformers and spins, with the learned potential OrbMol-v2, 3 runs (14 to 16 atoms): 23 to 90 s each on 4 vCPUs (AMD EPYC, Intel Xeon).", "ωB97X-D3(BJ) relaxations of a neutral species, with its vibrations, and its single points in four functionals and with spin–orbit coupling, and its ions at that structure, its Hartree–Fock orbitals and its dipole in small fields, in PySCF, 2 runs (15 to 16 atoms): 1,207 to 2,698 s each on 8 vCPUs (AMD EPYC, Intel Xeon).", "CCSD(T) in a quadruple-zeta basis, in PySCF, 6 runs (16 atoms): 4,797 to 6,750 s each on 32 vCPUs (AMD EPYC).", "search over the ions' shapes, conformers and spins, with the learned potential OrbMol-v2, 3 runs (14 to 16 atoms): 54 to 147 s each on 4 vCPUs (AMD EPYC, Intel Xeon).", "ωB97X-D3(BJ) relaxations of a cation, with its vibrations, and its single points in four functionals and with spin–orbit coupling, in PySCF, 2 runs (15 to 16 atoms): 643 to 2,096 s each on 8 vCPUs (AMD EPYC).", "ωB97X-D3(BJ) relaxations of an anion, with its vibrations, and its single points in four functionals and with spin–orbit coupling, in PySCF, 2 runs (15 to 16 atoms): 1,260 to 3,501 s each on 8 vCPUs (AMD EPYC).", "ωB97X-D3(BJ) relaxations of a neutral species, with its vibrations, and its single points in four functionals and with spin–orbit coupling, and its ions at that structure, its Hartree–Fock orbitals and its dipole in small fields, in PySCF, 3 runs (1 to 14 atoms): 18 to 732 s each on 4 vCPUs (AMD EPYC).", "CCSD(T) in a quadruple-zeta basis, in PySCF, 9 runs (2 to 14 atoms): 93 to 909 s each on 8 vCPUs (AMD EPYC, Intel Xeon).", "ωB97X-D3(BJ) relaxations of a cation, with its vibrations, and its single points in four functionals and with spin–orbit coupling, in PySCF, 3 runs (1 to 14 atoms): 17 to 588 s each on 4 vCPUs (AMD EPYC).", "ωB97X-D3(BJ) relaxations of an anion, with its vibrations, and its single points in four functionals and with spin–orbit coupling, in PySCF, 3 runs (1 to 14 atoms): 22 to 656 s each on 4 vCPUs (AMD EPYC).", "CCSD(T) in a quadruple-zeta basis, in PySCF, 6 runs (15 atoms): 3,464 to 8,628 s each on 16 vCPUs (AMD EPYC, Intel Xeon).", "CCSD(T) in a quadruple-zeta basis, in PySCF, 3 runs (1 atoms): 13 to 16 s each on 4 vCPUs (AMD EPYC)."]}